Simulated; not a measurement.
{"molecule": "IrFCl2", "what": "The cross section and rate for the ionisation of dichlorofluoroiridium by electrons, with its polarisability, in the gas", "formula": "Cl2FIr", "about": "Each species is calculated as one molecule in vacuum, in its lowest form found. Molecules are chosen to fill series, and some have never been made.", "series": ["The ions of MFCl2, in the gas", "The ions of IrCl2X, in the gas", "The ions of IrFₙCl2, in the gas", "The ions of IrF₃₋ₙClₙ, in the gas", "The ions of IrFClₙ, in the gas"], "method": {"structure": "The lowest form found of the neutral, a triplet, from starts that the learned potential OrbMol-v2 proposed. It was relaxed in ωB97X-D3(BJ), in PySCF.", "cross_section": "The binary-encounter-Bethe (BEB) model of Kim and Rudd (Phys. Rev. A 50, 3954), a formula with no fitted constant, on the binding and kinetic energies of Hartree–Fock orbitals from PySCF 2.15.1. Those are in def2-TZVP. The level with the largest share (85%) of the orbital that ωB97X-D3(BJ)'s ion lacks is moved to ωB97M-V's vertical ionisation energy, as is any that lies above that, and the others keep Hartree–Fock's energies, which are often too deep. The rates depend strongly on those levels, so they're rougher than the peak. It's the total over all the ions that a collision gives, but leaves out excitation followed by autoionisation. Orbitals of like energies are listed together. Atoms beyond Ne have that basis uncontracted, and SBKJC core potentials, after Huo and Kim (Chem. Phys. Lett. 319, 576). Ionisation from those cores is left out.", "on_G₀W₀'s_levels": "The same sum, on ωB97X-D3(BJ)'s orbitals in that basis, with their binding energies from PySCF's G₀W₀ (density-fitted, by analytic continuation), and with no level moved. Each estimates a band of the photoelectron spectrum, without spin–orbit coupling, though beyond about 20 eV a real band often breaks up into satellites. Levels that DFT puts deeper than 40 eV only keep DFT's energies, and are marked so. A level's make-up is Löwdin's, in the free atoms' orbitals. Each spin has levels of its own, which only roughly stand for the ion's multiplets.", "dipole_and_polarisability": "ωB97M-V without its VV10 term, in PySCF, with all electrons in x2c-TZVPPall and diffuse functions. The polarisability is the electronic part alone, from the dipole in small static fields."}, "checks_against_measurements": ["On 1 measured peak cross section of a transition metal's compound, BEB on Hartree–Fock's levels is off by 0.30 Å² (2.0%), but that is too few to judge. BEB on G₀W₀'s levels is off by 9.7%.", "The rates, and the cross sections away from the peak, aren't checked.", "On 23 measured first photoelectron bands of transition metals' compounds (mostly closed shells), G₀W₀ is off by a mean of 0.25 eV (2.6%) and at most 0.7 eV, which passes the limit of 5% that was set beforehand. Their deeper levels aren't checked.", "On 16 measured polarisabilities (of hydrides, halides, three metallocenes and OsO4), ωB97M-V is off by a mean of 0.31 Å³ (3.6%), which passes the limit of 6% that was set beforehand, as do its trends. It had no case like this one, so this counts as unchecked."], "vertical_ionisation_energy_eV": {"ωB97M-V": 10.23, "PBE0-D3(BJ)": 10.01, "r²SCAN-D4": 9.75, "B2GP-PLYP-D3(BJ)": 9.98, "CCSD(T)": 10.11}, "Hartree–Fock_orbitals_[binding_eV,kinetic_eV,electrons]": [[11.8, 44.7, 1, "moved to the ionisation energy"], [12.1, 43.7, 2], [12.3, 35.8, 1], [12.7, 26.0, 1], [12.8, 43.3, 1], [13.3, 32.8, 1], [13.4, 37.6, 1], [13.6, 23.6, 1], [14.4, 29.2, 1], [15.1, 43.5, 1], [15.2, 38.1, 2], [15.7, 55.5, 1], [15.8, 37.9, 1], [16.3, 48.8, 1], [16.6, 55.9, 1], [16.7, 62.3, 1], [17.5, 74.1, 2], [19.2, 62.7, 1], [19.2, 70.6, 2], [20.1, 69.4, 1], [30.0, 16.2, 3], [30.6, 16.1, 1], [42.3, 105.5, 2], [68.3, 60.8, 3], [72.3, 60.3, 3], [116.5, 46.2, 1], [119.4, 45.6, 1], [715.2, 1013.4, 2]], "BEB_cross_section_Å²": {"12 eV": 0.0925, "15 eV": 0.891, "20 eV": 3.21, "30 eV": 6.84, "50 eV": 10.1, "70 eV": 11.0, "100 eV": 11.0, "200 eV": 9.14, "500 eV": 5.56, "1000 eV": 3.42}, "its_peak": {"eV": 84, "Å²": 11.1}, "BEB_rate_coefficient_for_Maxwellian_electrons_m³_per_s": {"kT = 2 eV": {"value": 1.3e-16, "with_the_methods'_highest_and_lowest_ionisation_energies": [1.3e-16, 1.5e-16]}, "kT = 3 eV": {"value": 1.4e-15, "with_the_methods'_highest_and_lowest_ionisation_energies": [1.4e-15, 1.5e-15]}, "kT = 5 eV": {"value": 1.1e-14, "with_the_methods'_highest_and_lowest_ionisation_energies": [1.1e-14, 1.1e-14]}, "kT = 10 eV": {"value": 6.7e-14, "with_the_methods'_highest_and_lowest_ionisation_energies": [6.7e-14, 6.8e-14]}}, "on_G₀W₀'s_levels": {"G₀W₀_levels_[binding_eV,kinetic_eV,electrons,make-up]": [[9.9, 49.4, 1, "55% Ir 5d, 43% Cl 3p"], [10.2, 48.9, 1, "73% Ir 5d"], [10.5, 53.7, 1, "52% Cl 3p, 38% Ir 5d"], [10.6, 45.1, 1, "56% Cl 3p, 44% Ir 5d"], [10.9, 50.5, 1, "73% Ir 5d"], [10.9, 59.5, 1, "49% Ir 5d, 37% Cl 3p"], [11.9, 27.4, 1, "95% Cl 3p"], [12.5, 28.8, 1, "93% Cl 3p"], [12.9, 27.9, 1, "85% Cl 3p"], [13.2, 35.3, 2, "64% Cl 3p, 26% Ir 5d"], [13.5, 38.6, 1, "56% Cl 3p, 36% Ir 5d"], [13.9, 42.6, 2, "58% Cl 3p, 22% Ir 5d"], [14.1, 46.9, 1, "62% Cl 3p, 31% F 2p"], [14.4, 57.8, 1, "46% F 2p, 42% Cl 3p"], [14.6, 31.8, 1, "66% Cl 3p, 23% Ir 5d"], [14.9, 35.7, 1, "57% Cl 3p, 29% Ir 5d"], [15.0, 74.7, 1, "82% F 2p"], [15.4, 63.7, 1, "61% F 2p, 25% Ir 5d"], [16.1, 70.4, 1, "64% F 2p, 32% Ir 5d"], [16.4, 58.2, 1, "45% Ir 5d, 39% F 2p"], [16.9, 68.8, 1, "59% F 2p, 20% Ir 5d"], [17.4, 69.7, 1, "58% F 2p, 23% Ir 5d"], [25.6, 16.4, 3, "91% Cl 3s"], [26.1, 16.3, 1, "90% Cl 3s"], [36.3, 106.8, 2, "92% F 2s"], [61.3, 60.9, 2, "100% Ir 5p", "DFT's"], [62.5, 60.8, 3, "99% Ir 5p", "DFT's"], [64.1, 60.6, 1, "98% Ir 5p", "DFT's"], [105.6, 46.9, 2, "99% Ir 5s", "DFT's"], [674.2, 1012.9, 2, "100% F 1s", "DFT's"]], "BEB_cross_section_Å²": {"10 eV": 0.00272, "12 eV": 0.414, "15 eV": 1.8, "20 eV": 4.87, "30 eV": 9.08, "50 eV": 12.6, "70 eV": 13.5, "100 eV": 13.3, "200 eV": 10.8, "500 eV": 6.5, "1000 eV": 3.97}, "its_peak": {"eV": 78, "Å²": 13.5}, "BEB_rate_coefficient_for_Maxwellian_electrons_m³_per_s": {"kT = 2 eV": 2.8e-16, "kT = 3 eV": 2.5e-15, "kT = 5 eV": 1.7e-14, "kT = 10 eV": 9.1e-14}, "agreement": "Its first level, at 9.94 eV, is 2% below ωB97M-V's vertical ionisation energy without its spin–orbit shift. Its peak is 21% above that on Hartree–Fock's levels, and its rate at kT = 3 eV is 78% above theirs."}, "in_ωB97M-V": {"dipole_moment_D": 1.5, "mean_polarisability_Å³": 10.1}, "atoms_in_ωB97X-D3(BJ)_Å": "Ir 0.000 0.000 0.000; F 0.948 -0.450 -1.527; Cl 0.089 2.173 -0.156; Cl -1.135 -0.284 1.829", "run_times": ["ωB97X-D3(BJ) relaxations of a neutral species, with its vibrations, and its single points in four functionals and with spin–orbit coupling, and its ions at that structure, its Hartree–Fock orbitals and its dipole in small fields, in PySCF (4 atoms): 1,975 s on 4 vCPUs (AMD EPYC).", "ωB97X-D3(BJ) single points of a neutral and its cation, with the neutral's Hartree–Fock orbitals and G0W0 levels, in PySCF (4 atoms): 81 s on 4 vCPUs (AMD EPYC)."]}